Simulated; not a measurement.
{"material": "amorphous Ge₂₂As₁₁Sb₅Te₆₂", "family": "selector and phase-change alloys", "design": {"base": "Te", "second": "Ge", "second_percent": 22, "third": "As", "third_percent": 11, "fourth": "Sb", "fourth_percent": 5}, "nominal_atomic_percent": {"As": 11.0, "Ge": 22.0, "Sb": 5.0, "Te": 62.0}, "method": "One cell of this glass, which learned potentials quenched from the melt and DFT then relaxed. One cell's values scatter about the glass's. The melts were cooled under a load, which was chosen to bring six trial glasses near their measured densities. So fast a quench leaves more disorder than a real glass has, and the composition may really crystallise or unmix. The cells were relaxed in r²SCAN+rVV10 at one k-point, without spin, first by VASP and then more tightly by our DFT code, which moved this cell's atoms by up to 0.41 Å. The density, the neighbours, the spectrum and HSE06's levels are our DFT code's, of the cells as it left them. The moduli, the formation energy and any dielectric constant are VASP's, of the cells as VASP had left them. A cell counts as relaxed if no force is over 0.15 eV/Å. A learned potential proposes how the ions follow a strain or a field, and directions in which it slides are pinned. That can leave one cell's modulus a fifth too high. The moduli are Voigt's averages, an upper bound. Neighbours are counted within 0.4 Å of the sum of their covalent radii but not across four-membered rings, and their means are over the atoms. The mean bond length averages each kind of bond's median. The formation energy is from the elements' crystals and molecules, whose runs had their own cutoff and k-meshes, with no correction. The electrons' responses are plain r²SCAN's. The spectrum is our DFT code's, of independent electrons on a 2×2×2 mesh, with the empty bands raised by HSE06's shift. Tauc's line is fitted where α is 100,000 to 400,000 per cm. The index is at 1550 nm, from that spectrum alone. The index leaves out the defects' absorption, below the Tauc gap or under 0.25 eV in r²SCAN. From that cut up to the foot of the range of Tauc's fit, or to 0.2 eV above the cut if that is higher, ε₂ is capped by a curve of Tauc's form, (1 − cut/E)², which is scaled to meet the spectrum there, so that ε₂ falls to zero with no step. That shape is a choice. The cut, and the share of ε₂ that the cap keeps, are the whole glass's. A nearly gapless cell's index can be a fifth from the others'. In plain r²SCAN this cell's gap is 0.57 eV at Γ, but 0.40 eV on the spectrum's mesh, so a gap at Γ overstates its band gap.", "check_against_measurements": {"summary": "Against measurements on chalcogenide films and glasses, this method's mean error, and its root-mean-square error in a change, were: density 3% low and 4% (32 cases, and 1 with no value); Young's modulus 14% low and 20% (32 cases); index 7% high and 11% (18 cases); dielectric constant κ 4% high and 24% (8 cases, and 2 with no value); Tauc gap 22% low and 29% (27 cases). Over amorphous materials of all sorts, they were 1% high and 2% for 50 bond lengths, and 1% high and 13% for 53 coordination numbers. Between like materials the Tauc gap did no better than predicting no change. There were too few cases to judge dielectric constant κ. No formation energy or thermal conductivity was compared. The check didn't have the cap on the spectrum, or our DFT code's relaxation, spectra and levels, so the errors with those are untested.", "properties": {"density": {"bar": "met", "least_change_taken_as_resolved": "10%"}, "Young's modulus": {"bar": "missed, with an error in a change of 20%, against a bar of 13% and 44% for predicting no change", "least_change_taken_as_resolved": "22%"}, "refractive index": {"bar": "missed, with an error in a change of 11%, against a bar of 3.5% and 22% for predicting no change", "least_change_taken_as_resolved": "13%"}, "mean bond length": {"bar": "missed, with an error in a change of 2.7% among films, against a bar of 2% and 22% for predicting no change", "least_change_taken_as_resolved": "4%"}, "mean coordination number": {"bar": "missed, with an error in a change of 13% (15% among films), against a bar of 10% and 69% for predicting no change", "least_change_taken_as_resolved": "17%"}}, "failed": {"Tauc gap, between like materials": "an error in a change of 29%, against a bar of 9% and 24% for predicting no change"}}, "atoms_in_the_cell": {"As": 11, "Ge": 22, "Sb": 5, "Te": 62}, "density_g_per_cm3": 5.501, "youngs_modulus_gpa": null, "mean_coordination": 2.74, "mean_bond_length_angstrom": 2.707, "formation_energy_ev_per_atom": 0.062, "refractive_index": 4.367, "tauc_gap_ev": 0.724, "bulk_modulus_gpa": null, "shear_modulus_gpa": null, "hse06_gap_between_levels_at_gamma_ev": 0.825, "failures": ["It gave no response to a field. As VASP had left it, its gap in r²SCAN is under 0.25 eV, which is too narrow for a finite field."], "structure_from_the_learned_potential": {"cubic_cell_side_angstrom": 14.822, "positions_angstrom": {"As": [[7.676, 4.744, 13.732], [10.664, 13.481, 5.798], [4.45, 5.323, 4.28], [14.669, 3.823, 11.028], [12.087, 4.547, 9.332], [4.428, 10.793, 10.778], [14.195, 2.67, 1.004], [11.41, 7.816, 1.742], [8.326, 2.226, 6.259], [13.463, 5.612, 7.588], [0.369, 1.419, 13.923]], "Ge": [[14.64, 7.628, 8.55], [3.715, 0.972, 3.498], [5.255, 7.457, 13.337], [9.775, 4.68, 8.415], [6.186, 5.091, 9.572], [12.022, 5.437, 1.732], [12.247, 11.048, 0.364], [10.867, 7.853, 14.078], [3.886, 11.941, 1.633], [1.649, 3.21, 1.846], [10.769, 8.732, 7.983], [4.609, 13.392, 6.58], [8.163, 11.267, 7.229], [3.624, 10.871, 13.079], [13.075, 2.007, 7.293], [8.434, 7.121, 13.851], [4.137, 13.178, 10.364], [11.235, 13.181, 8.206], [9.162, 1.468, 13.515], [14.101, 14.747, 10.586], [7.082, 13.611, 12.335], [0.167, 10.54, 12.248]], "Sb": [[6.781, 7.69, 6.936], [6.203, 14.429, 1.363], [0.415, 6.857, 2.757], [4.603, 1.785, 9.869], [3.223, 9.324, 4.96]], "Te": [[6.351, 1.732, 3.424], [11.838, 6.192, 11.423], [5.703, 7.716, 4.268], [2.912, 9.358, 2.139], [13.519, 11.96, 8.534], [8.068, 10.98, 2.288], [2.492, 5.582, 1.273], [0.874, 11.253, 5.315], [13.022, 1.559, 12.449], [9.686, 14.213, 12.115], [14.044, 9.278, 14.603], [2.488, 13.093, 8.292], [2.194, 10.37, 9.494], [10.703, 1.281, 5.502], [11.779, 6.971, 6.13], [12.789, 9.979, 6.691], [11.755, 0.692, 9.325], [12.84, 13.444, 14.414], [8.472, 6.584, 9.673], [10.001, 10.36, 14.111], [5.759, 11.897, 3.607], [9.097, 9.36, 5.722], [2.912, 4.926, 8.413], [0.603, 2.323, 9.025], [6.522, 1.163, 13.699], [6.388, 14.359, 9.687], [8.466, 2.455, 8.872], [5.399, 4.999, 12.319], [1.609, 7.002, 5.325], [3.024, 0.262, 11.734], [5.809, 10.322, 7.662], [2.804, 13.396, 4.518], [9.592, 4.58, 5.818], [5.496, 4.264, 6.469], [14.478, 0.43, 3.649], [1.629, 12.373, 13.649], [6.504, 7.374, 0.852], [12.797, 8.512, 10.297], [13.575, 4.76, 3.732], [0.224, 10.51, 2.644], [2.83, 8.366, 13.233], [13.498, 4.808, 14.504], [12.911, 12.293, 11.837], [2.08, 2.866, 4.419], [12.155, 14.029, 2.719], [5.703, 11.226, 14.581], [3.086, 1.204, 0.927], [1.819, 3.322, 12.749], [8.887, 13.592, 1.593], [14.174, 14.516, 6.291], [8.062, 13.551, 6.039], [3.525, 1.015, 7.338], [7.186, 8.644, 12.048], [10.367, 1.71, 0.953], [1.199, 6.141, 10.407], [12.095, 11.214, 3.015], [9.504, 11.645, 9.463], [4.514, 7.182, 8.989], [9.217, 7.196, 2.987], [6.05, 4.297, 2.233], [9.385, 3.658, 12.095], [9.598, 4.397, 1.921]]}}, "structure_relaxed_by_dft": {"cubic_cell_side_angstrom": 14.893, "positions_angstrom": {"As": [[7.852, 4.657, 13.828], [10.545, 13.553, 5.736], [4.481, 5.36, 4.198], [14.754, 3.91, 11.056], [12.233, 4.593, 9.324], [4.687, 10.948, 10.791], [14.231, 2.637, 0.931], [11.514, 7.754, 1.857], [8.391, 2.163, 6.329], [13.565, 5.741, 7.577], [0.437, 1.464, 13.924]], "Ge": [[14.591, 7.863, 8.513], [3.707, 1.155, 3.634], [5.437, 7.472, 13.41], [9.925, 4.632, 8.403], [6.359, 5.016, 9.665], [12.073, 5.366, 1.802], [12.269, 11.116, 0.364], [11.028, 7.868, 14.234], [3.805, 11.98, 1.566], [1.568, 3.295, 1.866], [10.738, 8.828, 7.826], [4.555, 13.599, 6.703], [8.07, 11.358, 7.076], [3.814, 10.898, 13.074], [13.16, 2.07, 7.519], [8.607, 7.064, 13.99], [4.154, 13.3, 10.389], [11.296, 13.149, 8.099], [9.13, 1.284, 13.468], [14.228, 14.608, 10.657], [6.876, 13.67, 12.31], [0.22, 10.492, 12.367]], "Sb": [[6.618, 7.396, 6.948], [6.253, 14.519, 1.481], [0.268, 6.91, 2.962], [4.502, 1.855, 9.935], [3.2, 9.473, 4.905]], "Te": [[6.376, 1.816, 3.543], [11.893, 6.271, 11.392], [5.66, 7.711, 4.216], [2.908, 9.392, 2.051], [13.549, 11.881, 8.488], [8.05, 10.956, 2.881], [2.335, 5.738, 1.381], [0.923, 11.31, 5.258], [13.203, 1.51, 12.415], [9.543, 13.982, 12.202], [14.103, 9.319, 14.725], [2.431, 13.046, 8.379], [2.434, 10.374, 9.546], [10.758, 1.294, 5.602], [11.736, 6.904, 6.106], [12.936, 9.834, 6.645], [11.85, 0.49, 9.414], [12.889, 13.504, 14.455], [8.561, 6.592, 9.497], [9.995, 10.327, 14.346], [5.569, 12.219, 3.686], [9.154, 9.773, 5.263], [2.905, 5.118, 8.454], [0.653, 2.414, 9.065], [6.515, 1.133, 13.724], [6.331, 14.579, 9.617], [8.596, 2.438, 8.945], [5.582, 4.979, 12.434], [1.674, 7.103, 5.404], [3.038, 0.285, 11.833], [5.827, 10.264, 7.591], [2.847, 13.645, 4.52], [9.743, 4.5, 5.813], [5.52, 4.469, 6.533], [14.544, 0.53, 3.701], [1.762, 12.314, 13.709], [6.626, 7.394, 0.876], [12.419, 8.628, 10.085], [13.656, 4.632, 3.796], [0.229, 10.574, 2.572], [3.02, 8.378, 13.13], [13.481, 4.801, 14.578], [13.035, 12.265, 11.918], [1.881, 2.92, 4.461], [12.279, 14.149, 2.673], [5.792, 11.398, 14.709], [3.146, 1.331, 1.063], [1.844, 3.438, 12.755], [8.961, 13.818, 1.914], [14.186, 14.706, 6.342], [7.986, 13.776, 6.166], [3.358, 1.055, 7.428], [7.415, 8.622, 12.176], [10.216, 1.452, 0.922], [1.11, 6.257, 10.423], [12.255, 11.359, 3.016], [9.484, 11.622, 9.288], [4.688, 7.213, 9.187], [9.291, 7.055, 3.041], [6.156, 4.338, 2.253], [9.624, 3.568, 12.254], [9.631, 4.33, 1.99]]}}, "structure_as_vasp_had_left_it": {"cubic_cell_side_angstrom": 14.898, "positions_angstrom": {"As": [[7.803, 4.713, 13.739], [10.561, 13.513, 5.819], [4.473, 5.371, 4.201], [14.836, 3.917, 10.984], [12.273, 4.581, 9.308], [4.584, 10.905, 10.82], [14.27, 2.623, 0.951], [11.476, 7.747, 1.814], [8.372, 2.138, 6.354], [13.579, 5.746, 7.56], [0.456, 1.473, 13.919]], "Ge": [[14.616, 7.865, 8.497], [3.703, 1.109, 3.697], [5.366, 7.486, 13.34], [9.95, 4.646, 8.4], [6.381, 5.101, 9.541], [12.047, 5.362, 1.75], [12.234, 11.134, 0.393], [10.956, 7.885, 14.194], [3.8, 12.028, 1.566], [1.599, 3.279, 1.877], [10.76, 8.745, 7.83], [4.544, 13.461, 6.681], [8.133, 11.307, 7.203], [3.726, 10.852, 13.106], [13.15, 2.073, 7.566], [8.533, 7.115, 13.915], [4.148, 13.29, 10.449], [11.273, 13.133, 8.2], [9.272, 1.421, 13.546], [14.222, 14.642, 10.692], [6.913, 13.799, 12.445], [0.124, 10.518, 12.38]], "Sb": [[6.81, 7.607, 6.835], [6.214, 14.63, 1.471], [0.26, 6.9, 2.93], [4.62, 1.835, 9.909], [3.202, 9.461, 4.92]], "Te": [[6.415, 1.843, 3.54], [12.071, 6.29, 11.423], [5.658, 7.752, 4.174], [2.856, 9.437, 2.066], [13.54, 11.855, 8.58], [8.005, 11.101, 2.564], [2.35, 5.724, 1.371], [0.901, 11.31, 5.301], [13.205, 1.548, 12.44], [9.577, 14.102, 12.278], [14.072, 9.329, 14.763], [2.433, 13.075, 8.423], [2.33, 10.381, 9.579], [10.749, 1.262, 5.665], [11.746, 6.883, 6.075], [12.945, 9.859, 6.694], [11.832, 0.5, 9.466], [12.835, 13.545, 14.522], [8.639, 6.642, 9.491], [9.96, 10.35, 14.325], [5.596, 12.166, 3.65], [9.151, 9.528, 5.591], [3.057, 5.03, 8.299], [0.664, 2.314, 9.045], [6.637, 1.304, 13.844], [6.392, 14.501, 9.701], [8.59, 2.463, 8.967], [5.547, 5.014, 12.306], [1.68, 7.074, 5.382], [3.096, 0.359, 11.846], [5.843, 10.214, 7.663], [2.775, 13.575, 4.548], [9.749, 4.466, 5.803], [5.537, 4.392, 6.462], [14.487, 0.471, 3.716], [1.716, 12.324, 13.712], [6.568, 7.412, 0.807], [12.626, 8.684, 10.225], [13.626, 4.632, 3.762], [0.178, 10.587, 2.609], [2.916, 8.336, 13.116], [13.516, 4.774, 14.579], [12.968, 12.306, 11.976], [1.871, 2.907, 4.476], [12.177, 14.143, 2.731], [5.739, 11.345, 14.677], [3.135, 1.266, 1.106], [1.877, 3.44, 12.746], [8.875, 13.703, 1.791], [14.147, 14.691, 6.375], [7.982, 13.688, 6.193], [3.465, 0.984, 7.408], [7.346, 8.654, 12.086], [10.487, 1.617, 0.922], [1.222, 6.199, 10.317], [12.175, 11.332, 3.044], [9.483, 11.63, 9.452], [4.663, 7.235, 9.027], [9.225, 7.118, 2.964], [6.137, 4.345, 2.234], [9.627, 3.664, 12.197], [9.638, 4.269, 1.911]]}}, "notes_on_the_results": {"why_null": "Values of youngs_modulus_gpa, bulk_modulus_gpa and shear_modulus_gpa that aren't known to be sound are left out."}, "run_times": ["melt and quench on a learned NEP in LAMMPS, and an anneal on PET-MAD-S 1.6, 6 runs (100 atoms): 812 to 1,112 s each on 4 vCPUs (AMD EPYC).", "r²SCAN+rVV10 relaxation in our DFT code, 6 runs (100 atoms): 122 to 253 s each on 8 vCPUs (Intel Xeon).", "r²SCAN optical spectrum and HSE06 levels in our DFT code, 6 runs (100 atoms): 146 to 229 s each on 16 vCPUs (AMD EPYC, Intel Xeon)."]}